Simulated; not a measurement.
{"formula": "Y3RhAg", "space_group": "C2/m", "property": "orbital make-up of the electronic states", "method": {"name": "r²SCAN, with Löwdin's projections of the states", "program": "our DFT code", "known_error": "In our tests on 61 crystals, our DFT code and VASP agreed within 0.05 eV on a centre and 1 point on a share nine times in ten, but another choice of orbitals often changes a share by 10 to 60% of itself, and typically moves a centre by 0.1 eV, or by 0.3 for an early metal's d and 0.7 for a metal's p."}, "notes": ["Our DFT code projects the states on free atoms' orbitals, made orthogonal by Löwdin's method, and our own script averages over energy, so counts and shares are approximate.", "A shell's centre is the mean energy of the middle 80% of its filled states, over all its element's atoms, and its marks are the means around their 10% and 90% points. Its count includes its share of the bonds, so a formally empty shell has one too.", "Energies are from the Fermi level, and states are counted down to −12 eV, or −17 for Y 4d. A shell may have gaps between its marks, so its centre is a mean and needn't be a level. Weight in a distant band can pull a mark far out, and the centre too.", "Densities of states are of both spins, and are converged to about 5%, except beside narrow peaks and in dips. Those at the Fermi level are averaged over about 0.1 eV, so beside a steep edge they take in its tail.", "The rest of the states lies in shells that aren't named, such as most elements' outer s, or in no orbital, as between the atoms. Most metals' empty p shells aren't projected on, so their neighbours' counts and shares take in part of that weight.", "The d shell of Y is wide enough to take in part of the neighbours' states, so its weight in the filled states and at the Fermi level can be too high."], "values": {"filled_shells": {"Y 4d": {"electrons_per_atom": 2.0, "centre_eV": -1.8, "lower_mark_eV": -3.9, "upper_mark_eV": -0.2}, "Rh 4d": {"electrons_per_atom": 8.4, "centre_eV": -2.85, "lower_mark_eV": -3.5, "upper_mark_eV": -2.0}, "Ag 4d": {"electrons_per_atom": 9.7, "centre_eV": -5.06, "lower_mark_eV": -5.6, "upper_mark_eV": -4.5}}, "states_at_the_fermi_level_per_eV_per_atom": 0.79, "mean_states_per_eV_per_atom_in_ranges_from_the_fermi_level": {"−1.5 to 0 eV": 0.6, "−0.3 to 0 eV": 0.77, "0 to 0.3 eV": 0.83, "0 to 1.5 eV": 1.09}, "shares_at_the_fermi_level_percent": {"Y 4d": 73, "Rh 4d": 5, "Ag 4d": 2, "the rest": 19}, "states_at_the_fermi_level_per_eV_per_atom_of_its_element": {"Y 4d": 0.96, "Rh 4d": 0.21, "Ag 4d": 0.075}}, "structure": {"cell": {"a": 6.36, "b": 15.793, "c": 5.615, "beta": 119.14}, "sites": [["Y", "4g", 0, 0.193, 0], ["Y", "8j", 0.1885, 0.3926, 0.3629], ["Rh", "4h", 0, 0.2485, 0.5], ["Ag", "4i", 0.2287, 0, 0.0531]], "relaxed_in": "r²SCAN", "starting_structure": "a calculated one from the Alexandria database"}, "ground_state": {"method": "r²SCAN", "program": "our DFT code", "energy_above_hull_meV_per_atom": 64, "magnetic_order": "none"}, "notes_on_the_results": {"notes": ["Within 1.5 eV of the Fermi level the density of states, per eV and atom and averaged over about 0.1 eV, is highest (1.42) at +1.05 eV. Within 1.5 eV of the Fermi level it is lowest (0.46) at −1.10 eV."]}, "run_times": {"this_property": ["Our DFT code, r²SCAN single point with density of states (10 atoms, 7×7×7 k-mesh, 14×14×14 k-mesh for the density of states): 81 s on 16 vCPUs (AMD EPYC)."]}}